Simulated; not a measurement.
{"formula": "BaMnGe", "space_group": "P4/nmm", "property": "Raman spectrum", "method": {"name": "harmonic modes at Γ, from force constants by displacements in r²SCAN", "program": "The DFT code, with our own scripts for the modes and their symmetries", "known_error": "In our tests on 8 metals, half of 23 measured Raman lines were met within 2.1%, but three were 13 to 15% off."}, "notes": ["Only a few kinds of bond are examined in naming a mode's motion, so it may also stretch others.", "The lines' areas aren't calculated.", "Scattering by magnons is left out.", "The k-points can move a metal's low modes far: in our tests a denser mesh raised one by half in one metal, and made a large imaginary one real in another.", "The remaining notes are on the crystal's structure and ground state.", "r²SCAN can give a metal moments that are too large, or that the real one lacks, and can choose the wrong order.", "r²SCAN's large moments on Mn made several metals' volumes over 5% too large in our tests."], "caution": "Some of these results are doubtful; see the notes after them.", "values": {"lines_allowed_by_symmetry": 6, "strongest_line_cm-1": null, "strongest_line_percent_of_area": null, "strongest_line_efficiency_1e-9_per_cm_per_sr": null, "total_efficiency_1e-9_per_cm_per_sr": null, "lines": [{"frequency_cm-1": 76, "symmetry": "Eg", "kinetic_energy_and_motion": "Ba 92%"}, {"frequency_cm-1": 87, "symmetry": "A1g", "kinetic_energy_and_motion": "Ba 91%"}, {"frequency_cm-1": 103, "symmetry": "Eg", "kinetic_energy_and_motion": "Ge 50%, Mn 46%"}, {"frequency_cm-1": 143, "symmetry": "A1g", "kinetic_energy_and_motion": "Ge 91%"}, {"frequency_cm-1": 163, "symmetry": "B1g", "kinetic_energy_and_motion": "Mn 100%; stretches Mn–Ge"}, {"frequency_cm-1": 178, "symmetry": "Eg", "kinetic_energy_and_motion": "Mn 54%, Ge 42%; stretches Mn–Ge"}], "optical_modes_by_where_symmetry_allows_them": {"Raman": "2A1g + B1g + 3Eg", "infrared": "2A2u + 2Eu"}}, "structure": {"origin_choice": 2, "cell": {"a": 4.498, "c": 7.985}, "sites": [["Ba", "2c", 0.25, 0.25, 0.3258], ["Mn", "2a", 0.75, 0.25, 0], ["Ge", "2c", 0.25, 0.25, 0.817]], "relaxed_in": "r²SCAN", "starting_structure": "a measured one from the Crystallography Open Database"}, "ground_state": {"method": "r²SCAN", "program": "dft", "energy_above_hull_meV_per_atom": 0, "magnetic_order": "antiferromagnetic"}, "notes_on_the_results": {"notes": ["In r²SCAN the crystal has no gap, so any laser would be in resonance.", "A separate calculation of its harmonic spectrum, by frozen waves, found no imaginary mode at its own wavevectors."]}, "run_times": {"this_property": ["r²SCAN finite-difference Γ-point phonons with their ground state (12 atoms, 256 k-points, spin-polarised): 5.3 min on 16 vCPUs (AMD EPYC)."]}}